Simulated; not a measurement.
{"material": "amorphous Zr₇₂Fe₂₈", "nominal_atomic_percent": {"Fe": 28.0, "Zr": 72.0}, "how_its_cells_were_made": "The learned potential PET-OMat-S 1.0 cooled 6 melts of about 100 atoms (starting temperature 1600 to 1900 K) at 13 to 15 K/ps, with its pressure corrected to DFT's, to 45% of their starting temperature, and then to 300 K in a few ps. VASP, in r²SCAN at one k-point, with collinear spin from a ferromagnetic start, then relaxed each glass's atoms and volume at 0 K. So fast a quench leaves more disorder than a real glass has, and the composition may really crystallise or unmix.", "cell": "Number 2 of 5. One cell's values scatter about the glass's.", "atoms_in_the_cell": {"Fe": 28, "Zr": 72}, "structure": {"method": "A learned potential's quench, relaxed in r²SCAN by VASP.", "cubic_cell_side_angstrom": 12.565, "positions_angstrom": {"Fe": [[9.18, 9.8, 9.8], [3.24, 1.4, 10.44], [9.16, 8.38, 7.82], [9.13, 0.41, 9.42], [9.67, 9.39, 5.64], [10.91, 2.52, 4.67], [1.17, 8.46, 7.59], [4.31, 3.68, 2.44], [11.3, 9.47, 1.63], [9.21, 5.7, 2.9], [7.54, 6.68, 12.24], [7.77, 0.04, 2.79], [11.1, 5.47, 5.06], [4.18, 2.01, 3.96], [11.98, 12.26, 8.47], [11.65, 11.18, 3.33], [3.45, 7.03, 0.71], [11.58, 5.27, 9.27], [9.82, 4.42, 10.77], [0.69, 9.57, 3.03], [7.34, 6.79, 7.89], [0.83, 2.95, 0.79], [5.48, 9.25, 3.4], [5.09, 6.24, 8.22], [5.68, 1.82, 8.22], [4.85, 9.95, 10.63], [1.95, 5.8, 12.13], [2.05, 3.56, 6.93]], "Zr": [[11.56, 7.12, 6.92], [9.03, 2.29, 2.56], [6.7, 8.02, 10.18], [0.83, 11.35, 0.96], [0.97, 1.16, 11.5], [11.82, 9.05, 11.81], [8.34, 1.13, 12.18], [3.27, 3.43, 12.08], [6.44, 4.68, 3.53], [12.09, 3.85, 6.84], [9.0, 4.16, 4.97], [6.81, 4.94, 10.26], [8.46, 7.16, 5.42], [8.4, 4.34, 0.51], [11.51, 4.41, 2.72], [9.58, 11.29, 7.52], [4.29, 11.97, 8.99], [12.09, 5.04, 12.14], [5.5, 8.67, 0.41], [7.27, 10.37, 5.02], [9.4, 5.05, 7.97], [4.01, 3.53, 8.78], [3.27, 9.93, 2.25], [2.41, 6.08, 7.5], [7.09, 11.4, 10.41], [0.94, 7.45, 1.53], [9.75, 7.1, 10.31], [8.75, 9.46, 12.37], [1.52, 1.37, 8.4], [6.84, 12.49, 7.24], [2.11, 8.63, 5.14], [1.02, 5.85, 4.72], [3.87, 11.92, 12.13], [11.12, 2.26, 9.47], [1.45, 11.0, 10.13], [4.99, 12.24, 3.59], [4.05, 6.95, 3.11], [10.07, 12.0, 1.3], [11.65, 9.45, 8.79], [11.1, 7.65, 3.74], [9.07, 9.8, 2.93], [12.22, 0.69, 5.95], [6.53, 4.27, 7.0], [8.07, 2.6, 9.42], [2.87, 1.28, 1.79], [6.66, 11.4, 1.19], [3.59, 8.79, 8.57], [9.53, 12.51, 4.55], [4.44, 10.35, 5.83], [6.68, 9.57, 7.83], [12.02, 10.09, 5.61], [12.25, 1.25, 2.69], [10.84, 11.82, 10.85], [3.77, 1.21, 6.33], [1.56, 2.66, 4.49], [1.72, 11.06, 7.2], [10.09, 6.97, 0.89], [3.98, 6.37, 10.55], [7.33, 7.43, 2.43], [1.84, 11.94, 4.17], [5.3, 7.33, 5.89], [10.92, 2.26, 0.01], [5.68, 1.79, 11.03], [3.89, 4.38, 5.25], [6.68, 1.87, 4.88], [6.04, 2.07, 1.64], [9.39, 1.84, 6.92], [5.41, 5.37, 0.67], [1.19, 4.02, 9.86], [2.12, 4.67, 2.14], [0.84, 7.19, 10.05], [2.71, 8.96, 11.85]]}}, "density": {"method": "The volume that VASP's r²SCAN gave after the learned potential's quench.", "known_error": "Against 31 measured amorphous metals it was 3% high on average, and its root-mean-square error in a change was 9%.", "g_per_cm3": 6.81}}